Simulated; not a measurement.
{"formula": "Ca3SbP", "space_group": "Pmmn", "property": "Mössbauer parameters", "of": {"nucleus": "121Sb"}, "method": {"name": "r²SCAN+rVV10", "program": "dft", "known_error": "In our tests its isomer shifts missed 16 measured ones by 0.5 mm/s on average, and its quadrupole couplings missed 83 measured ones of various elements, three of them Sb's, by 10% in the median."}, "notes": ["The parameters are for atoms at rest. Velocities are for the γ ray of 37.13 keV. The coupling is eQVzz, for the ground level's tabulated quadrupole moment Q of −543 mb (Stone, IAEA, INDC(NDS)-0833, 2021).", "The isomer shift is against InSb, from the density at the nucleus by a straight line that is fitted to the measured shifts of 16 sites. In our tests that line put InSb itself at +0.47 mm/s, and not at zero. How well it ranks similar crystals hasn't been tested.", "Spin–orbit coupling is left out, which can move the gradients at and beside Sb. In our tests it moved some heavy elements' by next to nothing, and Bi's in Bi₂Se₃ by over half.", "The remaining notes are on the crystal's structure and ground state.", "Without spin–orbit coupling, a narrow gap in r²SCAN+rVV10 of a compound of Sb, Te, Hg or Tl can be too wide as well as too narrow."], "structure": {"origin_choice": 2, "cell": {"a": 4.484, "b": 7.081, "c": 8.998}, "sites": [["Ca", "2a", 0.25, 0.25, 0.0741], ["Ca", "4e", 0.25, 0.0103, 0.6591], ["Sb", "2b", 0.25, 0.75, 0.1515], ["P", "2a", 0.25, 0.25, 0.3947]], "relaxed_in": "r²SCAN+rVV10", "starting_structure": "a calculated one from the Alexandria database"}, "values": {"sites": {"Sb": {"isomer_shift_mm_per_s": 1.32, "quadrupole_coupling_mm_per_s": 4.26, "Vzz_1e21_V_per_m2": -9.72, "asymmetry": 0.18, "Vzz_axis": "along a"}}}, "ground_state": {"method": "r²SCAN+rVV10", "program": "dft", "energy_above_hull_meV_per_atom": 0, "magnetic_order": "none"}, "notes_on_the_results": {"notes": ["By Löwdin's projections, Sb's valence shell holds 1.58 s and 4.27 p electrons, of which the p orbital along the axis of Vzz holds 1.45 electrons, and the two across it 1.41 each on average. These counts move charge from anions to cations, so they compare only between sites with like neighbours, and to about 0.03 electron. In our tests an imbalance of under 0.2 electron followed the gradient poorly. In a few test crystals an s electron was worth about −19 mm/s of shift, and a p electron +1."]}, "run_times": {"this_property": ["r²SCAN+rVV10 single point with electric field gradients (10 atoms, 144 k-points): 19 s on 4 vCPUs (AMD EPYC).", "r²SCAN+rVV10 single point (10 atoms, 144 k-points): 26 s on 4 vCPUs (AMD EPYC).", "Together these used 3.0 vCPU-minutes."]}}